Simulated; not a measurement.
{"film": "amorphous In–Ga–Zn oxide (In:Ga:Zn = 3:2:1)", "defect": "one added H", "series": "Added H atoms in amorphous In–Ga–Zn oxide (In:Ga:Zn = 3:2:1), from site to site", "method": "Plane-wave PAW DFT in our DFT code, at the one k-point (¼, ¼, ¼) and at the film's own fixed lattice. r²SCAN found the structures, with the middle of a smooth cutoff at 330 eV in the searches and then at 540 eV. HSE06, DD-PBE0 and HISS are single points at those structures, at 510 eV. DD-PBE0 has 1/ε∞ = 0.267 of exact exchange, by the film's calculated ε∞, and HISS is a double range-separated hybrid. An even number of electrons was relaxed without spin, and then tested for a lower magnetic state in r²SCAN, but in the hybrids only at saddles with a narrow gap. \"HSE06, relaxed\" is no single point, but has each structure converged again in HSE06. At each charge DFT relaxed starting structures about the site, and for a full shell that stayed there a learned potential proposed more. The lowest form at the site was taken, which needn't be the lowest in the cell. Where hops were searched, it then settled, step by step, into any lower minimum that it reaches with its electrons kept, either over less than 0.2 eV or, if that minimum is no hop away, by a way no higher than its lowest hop. Values are for the settled form unless they say otherwise. H was searched throughout one sphere, of radius 3.5 Å about an O, so its forms lie at different places. At +1 it's a hydroxyl. At −1 it was searched as H⁻ on metal, and separately as a hydroxyl beside two electrons that metals trap within 4.2 Å of the H, and a level takes the lower of those in each method unless it says otherwise. That second search mostly began by drawing two metals together as the O between them made way. It had no learned potential, hops or settling, so how fast its form arises is unknown, and charge 0 wasn't started from it. A formation energy has the Fermi level at the conduction edge, counts O from ½O₂ and H from ½H₂ at rest, and has Kumagai and Oba's correction for a charge's images. A level (q/q′) is the Fermi level at which those charges tie. Levels are counted from the same method's conduction edge in the perfect cell, with its atoms at rest, so a negative one is in the gap and a positive one in the band. That edge is at Γ, from a 2×2×2 mesh. Electrons that spread over more than a quarter of the atoms are the band's, and give no value. Atoms' shares and charges, lengths and harmonic wavenumbers are r²SCAN's. A free energy adds the ideal gas and three modes for each atom that comes or goes, and no other change in the film's vibrations or edges. To see whether the glass itself had relaxed, each full shell's form was undone, with any missing O put back in the best of up to 25 holes. A form one hop away wasn't, and may include such a gain. It's the end of one of the lowest few hops, and others may end lower. In, Ga and Zn count as bonded to O within 2.65, 2.35 and 2.5 Å, and to H within 2.45, 2.2 and 2.25. A bond to O is broken or made if it passes that by 0.15 Å on both sides. Coordinates are in Å from the O, the vacant site, the H or the middle of two H.", "film's_making": "The film is modelled by 8 cubic, periodic and stoichiometric cells of 174 atoms, with no surface and no hydrogen of their own. A learned potential cooled each from a melt, at 10 K/ps from 1,900 to 700 K, at no pressure. r²SCAN relaxed the cells to zero pressure, though a cube keeps a shear stress of about 1 GPa, and aged them: it put a vacancy (neutral, and +2) or a proton at each O, or a hydride beside each metal atom, relaxed, undid that and relaxed again, and kept any form that was over 0.04 eV lower with no O–O or metal–metal bond. A wider search can still find lower ones. A sputtered or ALD film isn't made so, and its structure may differ.", "known_errors": "At 34 sites r²SCAN's search was repeated with twice the effort and another seed. Of their 60 forms, 49 kept their energy within 0.05 eV. Seven came out lower, by up to 0.4 eV (about 30% of r²SCAN's gap), and four higher, by up to 0.75. Forms in five compositions were relaxed again in cells eight times as large, in r²SCAN at the lower cutoff and with no new search. Some bare vacancies then gave their electrons to the band, and fell by 0.4 to 1.5 eV (30% of r²SCAN's gap or more), so the small cell can hold forms that a film wouldn't. They were all three neutral ones whose filled level lay within 0.3 eV of the conduction edge, three of 13 from there to 0.7, and seven of nine at +1 within 0.6, but none of 13 deeper forms. With electrons kept at the defect, 39 levels moved by 0.05 eV (root mean square; 4% of that gap), and 81 formation energies by 0.06, but 20 others, in which more than five atoms move over 0.5 Å, by 0.18 (15%). At the same structures, 16 r²SCAN levels differed in VASP by 0.04 eV, and 40 formation energies by 0.07 (root mean squares; 3 and 5% of the gap). From each method's conduction edge, 29 levels lay on average 0.57 eV higher in r²SCAN than in the RPA with G₀W₀'s edge, and 0.40 higher in HSE06 (19 and 14% of G₀W₀'s gap). DD-PBE0's and HISS's differed from the RPA's by 2 and 5% of it (root mean squares), though their gaps are 17% wider. Those tests were made before the hydroxyl was searched at −1. With about twice the starts its energy stayed within 0.05 eV at 17 of 24 sites, fell at six, by up to 0.3 eV (about 25% of r²SCAN's gap), and rose at one, by 0.4. A site then also starts from the whole cell's other minima, which lowered about one in eight, by a median of 0.3 eV and up to 1.2. Others may be missed by as much. In cells eight times as large, 20 forms with two electrons trapped beside one H were relaxed again too. Five of the nine whose filled level lay over r²SCAN's conduction edge or within 0.3 eV of it gave them to the band, but none of 11 deeper ones. With their electrons kept, their levels moved by 0.05 eV (root mean square; 3% of r²SCAN's gap). With the hydroxyl, 13 r²SCAN levels differed in VASP by 0.02 eV (2% of the gap), and 11 lay on average 0.57 eV over the RPA's, HSE06's 0.36 over, DD-PBE0's 0.04 under and HISS's 0.06 over (19, 12, 1 and 2% of G₀W₀'s gap). The correction for images puts its whole charge at the H, which by a model of two point charges lowers its level by about 0.02 eV.", "lab_check": "We found no measured thermodynamic level or formation energy of this defect in an amorphous film, so those and their trends with composition are unchecked. r²SCAN and HSE06 make H a shallow donor in crystalline ZnO, In₂O₃ and β-Ga₂O₃, as H or muonium is observed to be, while DD-PBE0 and HISS put its (+1/−1) level 0.3 eV under β-Ga₂O₃'s conduction edge. In dense amorphous InGaZnO₄ each method makes the lowest H⁺ stabler than the lowest H⁻ up to the conduction edge, in all eight cells, and in HSE06 no neutral atom was stable at any of 58 sites, as measured carriers and muons imply. A hydroxyl beside two trapped electrons, which was searched after that check, is stabler than the cell's lowest H⁺ at the edge in one of them in DD-PBE0 and HISS, and in none in r²SCAN or HSE06. With no bar set, H⁻'s filled level there (at the 50 or so sites where it stood out from the valence band) was on average 27% shallower in HSE06 than a measured state that grows with H but may be OH's, and 3 to 6% deeper in HISS and DD-PBE0. Five of hydrogen's harmonic wavenumbers in crystalline ZnO and In₂O₃ were 5.3% from measured ones in r²SCAN (root mean square, with the stretches' anharmonicity taken out), which just misses our bar of 5%. HSE06's gap of amorphous InGaZnO₄ is 21% under measured ones, and DD-PBE0's and HISS's are 8 to 9% over.", "cell": {"atoms": "In36 Ga24 Zn12 O102", "side_Å": 13.03, "film's_density_g/cm³": 6.15}, "site": "cell 4, site 167, an O that was chosen at random, apart from its cell's others", "cell's_gap_eV": {"r²SCAN": 1.33, "HSE06": 2.38, "DD-PBE0": 3.24, "HISS": 3.36, "HSE06, relaxed": 2.49}, "calculated_static_permittivity_in_the_correction": 14.0, "charges": [{"charge": "+1", "starting_structures": "56, of which 12 went to another place or bonding", "hydrogen_is": "a hydroxyl", "hydrogen": [{"nearest_O_Å": 0.983, "next_O_Å": 1.74, "between_those_O_Å": 2.71, "nearest_O's_metals": "Zn at 1.93 Å (4 O), Zn at 1.94 Å (4 O)", "Bader_charge_e": 0.61}], "from_the_chosen_site_Å": 3.43, "film's_change": {"furthest_move": "Ga by 1.11 Å", "move_over_0.5_Å": "1 Ga", "bonds_broken": "1 Ga–O", "bonds_made": "1 Ga–O"}, "atoms_within_3.5_Å_xyz": "H 0.00 0.00 0.00; O -0.55 -0.13 0.80; O 0.87 -0.14 -1.50; Zn -2.39 -0.38 0.22; Ga 0.10 -1.80 -1.66; Zn 0.35 0.04 2.49; O 0.82 2.62 0.13; O -1.75 -1.66 -1.45; In 2.35 1.49 -0.88; O -1.58 1.43 -2.11; O 1.18 -2.78 -0.50; In -1.07 2.86 -0.65; In 0.23 0.96 -3.20; O 1.90 1.29 2.45", "H's_wavenumbers_cm⁻¹": [3322, 1162, 816], "formation_energy_eV": {"r²SCAN": -0.97, "HSE06": -0.79, "DD-PBE0": -0.42, "HISS": -0.38, "HSE06, relaxed": -0.71}, "of_which_the_images'_correction_in_r²SCAN_eV": 0.09, "to_add_for_a_free_energy_eV": {"for its H, against 0.05 bar of H₂": {"100 °C": 0.45, "250 °C": 0.57}}}, {"charge": "0", "searched_without": "any start from the hydroxyl beside trapped electrons, which with one electron may be a form too, and the lowest", "starting_structures": "2, of which 2 gave electrons to the conduction band", "no_form": "r²SCAN found none here, and the hybrids weren't tried."}, {"charge": "−1", "searched_as": "H⁻ on metal", "starting_structures": "45, of which 12 gave electrons to the conduction band and 9 went to another place or bonding", "hydrogen_is": "H on metal", "hydrogen": [{"nearest_O_Å": 2.403, "its_metals": "In at 1.75 Å (4 O)", "Bader_charge_e": -0.39}], "from_the_chosen_site_Å": 3.37, "film's_change": {"furthest_move": "O by 0.75 Å", "move_over_0.5_Å": "1 O", "bonds_broken": "1 In–O"}, "atoms_within_3.5_Å_xyz": "H 0.00 0.00 0.00; In 1.38 1.03 -0.34; O 0.59 -0.35 2.30; Ga -0.82 -0.25 -2.31; O 0.14 1.36 -2.22; O -2.29 -0.23 -1.24; O 0.31 -1.67 -2.04; Zn -1.35 -0.46 2.35; O 2.88 -0.30 0.50; O 1.08 2.40 1.34; In -0.22 -2.94 -0.43; O -1.31 -2.38 1.36; Ga 2.02 -1.45 1.79; O -1.68 2.84 -0.36; O 1.80 -2.76 0.40; Ga 0.99 1.31 3.01; In -3.08 -1.60 0.23", "H's_wavenumbers_cm⁻¹": [1621, 853, 494], "highest_filled_Kohn–Sham_level_with_over_8%_on_H,_where_near_or_over_the_valence_edge_eV": {"r²SCAN": -0.85, "HSE06": -1.7, "DD-PBE0": -2.53, "HISS": -2.51, "HSE06, relaxed": -1.78}, "formation_energy_eV": {"r²SCAN": 1.68, "HSE06": 1.52, "DD-PBE0": 1.13, "HISS": 1.09, "HSE06, relaxed": 1.46}, "of_which_the_images'_correction_in_r²SCAN_eV": 0.11, "to_add_for_a_free_energy_eV": {"for its H, against 0.05 bar of H₂": {"100 °C": 0.3, "250 °C": 0.41}}}, {"charge": "−1", "searched_as": "a hydroxyl beside two trapped electrons", "starting_structures": "95, of which 64 gave electrons to the conduction band, 9 went to another place or bonding and 4 trapped their charge elsewhere in the film", "hydrogen_is": "a hydroxyl", "hydrogen": [{"nearest_O_Å": 0.993, "next_O_Å": 1.73, "between_those_O_Å": 2.66, "nearest_O's_metals": "Zn at 2.04 Å (5 O), Zn at 2.15 Å (3 O), In at 2.51 Å (6 O)", "Bader_charge_e": 0.59}], "trapped_electrons": {"of_the_highest_filled_level": "Zn with 3 O has 17% (and gains 0.40 e), Ga with 3 O has 11% (and gains 0.38 e), In with 5 O has 10% (and gains 0.32 e)", "closest_of_those_metals": "Zn–Ga at 2.70 Å, against 3.41 in the perfect film"}, "from_the_chosen_site_Å": 2.47, "film's_change": {"furthest_move": "O by 1.17 Å", "move_over_0.5_Å": "3 O and 2 Zn", "bonds_broken": "1 In–O, 1 Ga–O and 2 Zn–O", "bonds_made": "1 In–O"}, "atoms_within_3.5_Å_xyz": "H 0.00 0.00 0.00; O 0.31 -0.10 -0.94; O -0.18 -0.45 1.66; Zn 1.85 -1.18 0.10; Zn -1.49 -0.74 -1.66; Zn -2.06 -0.33 1.32; O -1.87 1.40 -1.41; O 0.86 2.64 0.84; O -1.80 1.81 1.46; O -2.68 -1.22 -0.23; In 0.14 1.55 2.52; O 2.99 0.45 0.43; In 0.00 1.92 -2.40; Ga 2.35 2.08 -0.05; Ga -1.79 2.75 -0.09; Ga 1.18 -2.06 -2.36; O 1.98 2.13 -1.85; O 2.04 -2.25 1.73", "H's_wavenumbers_cm⁻¹": [3179, 1098, 808], "trapped_electrons'_Kohn–Sham_level_eV": {"r²SCAN": -0.17, "HSE06": -0.7, "DD-PBE0": -1.47, "HISS": -1.19}, "formation_energy_eV": {"r²SCAN": 1.81, "HSE06": 1.55, "DD-PBE0": 1.17, "HISS": 1.13}, "of_which_the_images'_correction_in_r²SCAN_eV": 0.06, "to_add_for_a_free_energy_eV": {"for its H, against 0.05 bar of H₂": {"100 °C": 0.43}}, "relaxed_at_+1,_in_r²SCAN_at_the_lower_cutoff": {"over_the_form_given_at_+1_eV": 0.14, "film's_furthest_atom_from_its_first_place_Å": 0.4}}], "level_(+1/−1)_from_the_conduction_edge_eV": {"r²SCAN": 1.33, "HSE06": 1.15, "DD-PBE0": 0.78, "HISS": 0.74, "HSE06, relaxed": 1.09}, "that_level_with_each_form_at_−1_eV": {"searched as H⁻ on metal": {"r²SCAN": 1.33, "HSE06": 1.15, "DD-PBE0": 0.78, "HISS": 0.74, "HSE06, relaxed": 1.09}, "searched as a hydroxyl beside two trapped electrons": {"r²SCAN": 1.39, "HSE06": 1.17, "DD-PBE0": 0.8, "HISS": 0.76}}, "stable_charge_at_the_conduction_edge,_before_any_hop": {"r²SCAN": "+1", "HSE06": "+1", "DD-PBE0": "+1", "HISS": "+1", "HSE06, relaxed": "+1"}, "those_methods_agree_on_it": true, "repeats": [{"method": "r²SCAN in VASP 6.6.1, with its usual PAW potentials (In_d, Ga_d, Zn, O and H), at 600 eV and at the same k-point and structures. Where a filled level lies within 0.5 eV of the conduction edge, the lower of a singlet and a triplet is taken. A charged cell's PBEsol start warns of BRMIX, as it begins from neutral atoms. The gases, the alignment, the gap and the edge are VASP's own, the last two from a run at Γ alone.", "cell's_gap_eV": 1.28, "formation_energy_by_charge,_with_the_first_form_at_−1_eV": {"+1": -1.0, "−1": 1.7}, "level_(+1/−1)_with_the_first_form_at_−1,_from_the_conduction_edge_eV": 1.35}], "notes": ["In the second form at −1, in r²SCAN, the highest filled level lies over the conduction edge or within 0.3 eV of it, so in a larger cell the band may take its electrons.", "In the second form at −1, relaxing in HSE06 led to another structure, with a move of 1.2 Å, so that has no value.", "In the second form at −1, a start whose charge was trapped further off, and so doesn't count as this defect's, lay 0.3 eV lower in the search."], "note_on_the_runs": "A run of rough relaxations has up to four, with the time of all and the steps of the longest.", "run_times": ["rough r²SCAN relaxations of a search, in our DFT code, 31 runs (174 to 175 atoms): 72 to 629 s each on 8 vCPUs (AMD EPYC, Intel Xeon).", "relaxations with a learned potential, and not DFT, 2 runs (175 atoms): 7 s each on one shared H100.", "r²SCAN relaxation and single point, in our DFT code, 3 runs (175 atoms): 183 to 289 s each on 8 vCPUs (AMD EPYC, Intel Xeon).", "single points in HSE06, DD-PBE0, HISS, with the search for lower states, in our DFT code, 3 runs (174 to 175 atoms): 38 to 41 s each on one H200.", "HSE06 relaxation and single point, in our DFT code, 3 runs (174 to 175 atoms): 21 to 23 s each on one H200.", "r²SCAN force constants by finite differences, in our DFT code, 3 runs (175 atoms): 157 to 545 s each on 8 vCPUs (AMD EPYC, Intel Xeon).", "the molecule H₂ in each method, in our DFT code (2 atoms): 179 s on 8 vCPUs (AMD EPYC).", "rough r²SCAN relaxations of a search, in our DFT code, 26 runs (174 to 175 atoms): 160 to 1,519 s each on 4 vCPUs (AMD EPYC, Intel Xeon).", "single points in HSE06, DD-PBE0, HISS, with the search for lower states, in our DFT code (175 atoms): 44 s on one H100.", "HSE06 relaxation and single point, in our DFT code (175 atoms): 40 s on one H100.", "rough r²SCAN relaxations of a search, in our DFT code (174 atoms): 7 s on one H200.", "r²SCAN relaxation and single point, in our DFT code (174 atoms): 12 s on one H200.", "single points in r²SCAN, HSE06, DD-PBE0, HISS, with the search for lower states, in our DFT code (174 atoms): 120 s on one H200.", "single points in HSE06, with the search for lower states, in our DFT code (174 atoms): 36 s on one H200."]}